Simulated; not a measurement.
{"fragment": "Al(CH3)2", "formula": "AlC2H6", "covered_by": "CH3CH(CH3)O*, 5 in the cell, or 3.7 a nm²", "face": "γ-TiAl(110)", "about": "Part of a network of reactions for the thermal atomic layer deposition of TiAl on itself. The slab was cut from the crystal at rev-vdW-DF2's lattice (a = 2.808, c = 4.064 Å), and is 8.4 Å thick, with its lowest 57% of atoms held and Al outermost. Its indices are those of the usual four-atom cell, whose a is √2 times that one. In rev-vdW-DF2 it had the lowest surface energy, by only 1 to 3%, of 8 endings of 5 low-index faces that aren't polar, each in its smallest cell, at chemical potentials midway between those of the film's equilibria with its two neighbouring solids. In rev-vdW-DF2's tests of this slab with Cl, CO and an adatom, a finer k-mesh than the energies' moved an energy of adsorption by up to 0.02 eV (1.3%), a wider cell (where the site was the same) by 0.02 eV (1.4%), and more held layers by 0.09 eV (6.0%), where the percentages are of those energies' mean size. The film is taken to be this form of the crystal, though it may grow in another, or be amorphous. The clean slab has no moment in rev-vdW-DF2, but r²SCAN+rVV10 has a magnetic state that is 5 meV an atom lower, which isn't used.", "method": "Plane-wave PAW DFT in our DFT code. rev-vdW-DF2 made the structures and vibrations, from starts that learned potentials proposed, and r²SCAN+rVV10, optB88-vdW and RPBE are single points on those structures. optB88-vdW is close kin to rev-vdW-DF2, so their agreement shows little. RPBE has no dispersion, so it binds large fragments too weakly, to the slab and to each other. A star marks what is adsorbed. Energies are electronic, with no zero-point energy unless they say so. PET-MAD ran with D3 dispersion. The slab is Al48Ti36, with its lowest 48 atoms held, in a cell of 1.37 nm² by 27.5 Å, with a dipole correction. Its k-mesh is 2×2 shifted for structures and 3×3 for energies, which are extrapolated from a Gaussian smearing of 0.2 eV. Each energy had a search for lower electronic states. rev-vdW-DF2's also tested for a magnet, and the other methods have spin only where it found one. In a bond or a structure the slab's atoms are marked (s) and the layer's (l), and z is from the slab's highest atom under the layer alone. Atoms count as bonded within 1.22 times the sum of their covalent radii plus 0.1 Å, and hollows of different stacking aren't told apart. Wavenumbers are with the slab held still, so by the reduced mass the stretch of a bond to one of its atoms is too low, by up to about half where that atom is much the lighter. The layer is held still too, so the stretch of a heavy atom's bond to one of its light atoms can be several times too low. The layer's copies are spectators, and whatever the equation names is added to them. Every structure has that same count, which stay whole on the slab but are arranged anew, and its energy is taken against the layer alone, as its own search arranged it, which needn't be the lowest way. What is added can squeeze the spectators into the rest of a small cell, which can cost more than on a wide face at this coverage. Only a metal atom that is added, bare or in a complex, may bond to spectators, and not if one of its ligands is their like. Any other bond to one counts as another species, and so as another step. Whether such a layer would form, or last at a process's temperature, isn't tested here.", "the_layer_alone_in_rev-vdW-DF2": {"copies_by_their_bonds": {"O to 2 Al": 5}}, "known_errors": ["Against 9 binding energies of H, O and small molecules on Ru, Rh and Ir, derived from measurements, the mean absolute error was 0.33 eV (29% of the mean size) in rev-vdW-DF2, 0.49 (43%) in r²SCAN+rVV10, 0.33 (29%) in optB88-vdW and 0.29 (25%) in RPBE. In rev-vdW-DF2, all of them were too strong. RPBE's error is mostly that of NH₃ and two alkanes, which it binds too weakly or not at all. In rev-vdW-DF2, 7 differences between them of over 0.2 eV (0.61 on average) were 25% off, and 100% had the right sign. So rev-vdW-DF2 missed our pass mark (0.2 eV and 25%, with differences under 50% off and 85% right in sign). Trends between faces are barely tested. No measured case had a halogen, a precursor or a large ligand, or was on Mo or a compound.", "In all 26 whole reactions that were checked against tabulated enthalpies (of metal halides, carbonyls and RuO₄), all four methods put the way from the gaseous precursor to the film too far uphill, by a mean 1.6 to 1.9 eV a molecule (47% to 57% of the mean size). Their spread doesn't show this error, and how it's shared among the steps is unknown.", "That check is of clean faces. Among spectators only two values were checked, water's binding among O on Ru and CO's barrier to burning among O on Rh (with 0.44 of a layer, against the measured 0.5), and the mean absolute error was 0.18 eV (20% of the mean size) in rev-vdW-DF2, 0.33 (37%) in r²SCAN+rVV10, 0.18 (21%) in optB88-vdW and 0.27 (30%) in RPBE. These are too few for a pass.", "A lower arrangement may exist. A fragment that is no step's reactant has seldom had such a start.", "Of 161 random states and tops on covered faces, a search twice as long from another seed found one lower by over 0.1 eV for 29 (18%), by 1.12 eV at most, and only a higher one for 25. It found one for 1 of the 2 that had none.", "In 14 random cases with no spin in the narrower cells, VASP's r²SCAN+rVV10 gave the saddles' heights over their two ends within 0.008 eV of this program's on average (1.0% of their mean size), and 0.04 eV at worst."], "search": "The learned potential PET-MAD relaxed 68 starts, and then 48 changes to the lowest. Some were set aside, as it broke up (4 starts). Another learned potential relaxed the lowest again. DFT relaxed 4 of the proposed structures.", "reaction": "Al(solid) + 2 CH4(g) → Al(CH3)2* + H2(g)", "its_energy_eV": {"covered": {"rev-vdW-DF2": 0.18, "r²SCAN+rVV10": 0.11, "optB88-vdW": -0.06, "RPBE": 1.41, "range": "1.47 eV, 334% of their mean size (0.24 eV without RPBE)", "signs": "differ"}}, "in_rev-vdW-DF2": {"bonded": "Al to 2 Al and 1 Ti; Al to a spectator's O", "bonds_to_the_slab_Å": {"Al1–Al(s)": [2.89, 2.91], "Al1–Ti(s)": [3.08]}, "own_bonds_Å": {"Al1–C2": 2.02, "C2–H3": 1.1, "C2–H4": 1.11, "C2–H5": 1.1, "Al1–C6": 2.0, "C6–H7": 1.11, "C6–H8": 1.11, "C6–H9": 1.1}, "bader_charge_e": 0.27, "bader_charges_e": {"Al1": 1.82, "C2": -0.69, "H3": -0.02, "H4": -0.02, "H5": -0.04, "C6": -0.68, "H7": -0.04, "H8": -0.04, "H9": -0.03}, "work_function_eV": {"the_layer_alone": 2.9, "with_it": 3.17}, "wavenumbers_cm-1": "96 102 139 157 166 182 211 231 294 537 549 573 607 647 699 1153 1161 1386 1391 1398 1404 2890 2894 2951 2966 3008 3024", "to_the_nearest_spectators_Å": ["Al1–O(l) 1.90", "H5–H(l) 2.19", "H3–H(l) 2.19"], "structure_Å": "Al1 0.00 0.00 1.75; C2 -1.19 -1.29 2.76; H3 -0.91 -2.34 2.63; H4 -1.02 -1.02 3.82; H5 -2.28 -1.23 2.61; C6 -0.19 1.70 2.79; H7 -1.27 1.83 3.00; H8 0.30 1.64 3.78; H9 0.15 2.61 2.28; Ti(s) 0.10 0.26 -1.32; Al(s) 2.18 -1.10 0.16; Al(s) -1.98 -1.13 -0.03; O(l) 1.73 -0.76 1.97; H(l) -3.86 0.10 1.88; H(l) 1.06 -3.30 2.57"}, "notes": ["So that value says nothing of the layer's effect, and isn't given."], "run_times": ["a search for a fragment's layers with the learned potential PET-MAD (216 atoms): 9,014 s on 16 vCPUs (AMD EPYC).", "anneals by molecular dynamics, and relaxations with a learned potential, and not DFT (139 atoms): 135 s on one shared H100.", "relaxations with a learned potential, and not DFT, 2 runs (139 to 148 atoms): 2 s each on one shared H100.", "rev-vdW-DF2 relaxation of a slab in our DFT code, 9 runs (139 to 148 atoms): 113 to 315 s each on 16 vCPUs (AMD EPYC).", "rev-vdW-DF2 single point on a slab in our DFT code, with a search for lower electronic states, 3 runs (139 to 148 atoms): 36 to 886 s each on 16 vCPUs (AMD EPYC, Intel Xeon).", "a search for a fragment's poses with the learned potential PET-MAD (93 atoms): 303 s on 16 vCPUs (AMD EPYC).", "a search for a fragment's poses among spectators with the learned potential PET-MAD (148 atoms): 990 s on 16 vCPUs (AMD EPYC).", "r²SCAN+rVV10 single point on a slab in our DFT code, with a search for lower electronic states, 2 runs (139 to 148 atoms): 202 to 290 s each on 16 vCPUs (AMD EPYC).", "optB88-vdW single point on a slab in our DFT code, with a search for lower electronic states, 2 runs (139 to 148 atoms): 89 to 92 s each on 16 vCPUs (AMD EPYC, Intel Xeon).", "RPBE single point on a slab in our DFT code, with a search for lower electronic states, 2 runs (139 to 148 atoms): 58 to 66 s each on 16 vCPUs (AMD EPYC).", "rev-vdW-DF2 force constants of an adsorbate by finite differences in our DFT code, 2 runs (148 atoms): 988 to 1,552 s each on 16 vCPUs (Intel Xeon)."]}